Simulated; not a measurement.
{"formula": "Sc3C2", "space_group": "R-3m", "property": "electric field gradients and quadrupole couplings", "method": {"name": "r²SCAN+rVV10", "program": "dft", "known_error": "In our tests on 74 crystals, 83 quadrupole couplings of various elements lay typically 10% from the measured ones, and within 25% four times in five, though small ones can be far off."}, "notes": ["The gradients are for atoms at rest. Vzz is the tensor's principal value of largest size. A coupling is the size of eQVzz/h, for the isotope's tabulated quadrupole moment Q (Stone, IAEA, INDC(NDS)-0833, 2021). A site's number counts its element's sites in the structure's order."], "caution": "Some of these results are doubtful; see the notes after them.", "values": {"sites": {"Sc1": {"Vzz_1e21_V_per_m2": -1.6, "asymmetry": 0.0, "Vzz_axis": "along c", "isotope": "45Sc", "quadrupole_coupling_size_MHz": 8.51, "highest_NQR_line_MHz": 1.82}, "Sc2": {"Vzz_1e21_V_per_m2": 3.85, "asymmetry": 0.0, "Vzz_axis": "along c", "isotope": "45Sc", "quadrupole_coupling_size_MHz": 20.5, "highest_NQR_line_MHz": 4.39}, "C": {"Vzz_1e21_V_per_m2": 0.75, "asymmetry": 0.0}}}, "structure": {"cell": {"a": 3.355, "c": 25.657}, "sites": [["Sc", "3a", 0, 0, 0], ["Sc", "6c", 0, 0, 0.2368], ["C", "6c", 0, 0, 0.3899]], "relaxed_in": "r²SCAN+rVV10", "starting_structure": "a calculated one, made by putting other elements into a structure from the Materials Project or the Crystallography Open Database and relaxing it with the learned potential PET-OMat"}, "ground_state": {"method": "r²SCAN+rVV10", "program": "dft", "energy_above_hull_meV_per_atom": 52, "magnetic_order": "none"}, "notes_on_the_results": {"notes": ["At C, a coarser mesh of k-points may change the gradient by up to a quarter, or by 0.04 × 10²¹ V/m² where it is small.", "The remaining notes are on the crystal's structure and ground state.", "Another structure of this formula, one from Alexandria in space group P-3m1, lies 17 meV per atom below the crystal."]}, "run_times": {"this_property": ["r²SCAN+rVV10 single point with electric field gradients, 2 runs (5 atoms): 7 s (2,700 k-points) and 18 s (5,488 k-points) on 16 vCPUs."]}}